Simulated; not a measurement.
{"formula": "AlC4N2H4Br3", "space_group": "C2/c", "property": "effective masses", "method": {"name": "r²SCAN+rVV10 without spin–orbit coupling or phonons, as the bare bands' conductivity masses, averaged over each edge's carriers at 300 K", "program": "The DFT code and BoltzTraP2 26.3.1"}, "notes": ["A carrier's mass is the harmonic mean over directions.", "The distance to the next band is the least at one k-point, among the states within 0.1 eV of the edge.", "Coordinates of k are in the reciprocal axes of the conventional cell.", "The remaining notes are on the crystal's structure and ground state.", "The gap in r²SCAN+rVV10 is typically 20 to 30% too narrow, by our tests."], "caution": "Some of these results are doubtful; see the notes after them.", "values": {"electron_mass_mₑ": 5.2, "electron_masses_by_direction_mₑ": {"at 5° from a": 3.4, "along b": 4.0, "at 5° from the normal to the ab plane": 30}, "electron_density_of_states_mass_mₑ": 7.2, "effective_density_of_conduction_states_at_300_K_per_cm3": 4.9e+20, "conduction_bottom_at": "zone-boundary point k = (0.5, 0.5, −0.5)", "distance_to_the_next_conduction_band_eV": 0.05, "hole_mass_mₑ": 5.2, "hole_masses_by_direction_mₑ": {"at 10° from [101]": 2.8, "along b": 6.5, "at 7° from [10−1]": 16}, "hole_density_of_states_mass_mₑ": 7.9, "effective_density_of_valence_states_at_300_K_per_cm3": 5.5e+20, "valence_top_at": "near k = (0.02, 0.49, 0.02)", "distance_to_the_next_valence_band_eV": 0.0}, "structure": {"cell": {"a": 11.09, "b": 6.696, "c": 11.673, "beta": 103.91}, "sites": [["Al", "4e", 0, 0.2142, 0.25], ["C", "8f", 0.1691, 0.0998, 0.4857], ["C", "8f", 0.2361, 0.384, 0.4131], ["N", "8f", 0.1548, 0.2331, 0.3981], ["H", "8f", 0.1051, 0.0245, 0.9746], ["H", "8f", 0.2258, 0.4943, 0.3438], ["Br", "4e", 0, 0.8666, 0.25], ["Br", "8f", 0.1141, 0.3655, 0.1291]], "relaxed_in": "r²SCAN+rVV10", "starting_structure": "a measured one from the Crystallography Open Database"}, "ground_state": {"method": "r²SCAN+rVV10", "program": "dft", "energy_above_hull_meV_per_atom": 199, "magnetic_order": "none"}, "notes_on_the_results": {"on_the_method": {"known_error": "We have no test on bands as narrow as its electrons' and holes', whose masses depend strongly on the functional, and whose real carriers often hop as small polarons."}}, "run_times": {"this_property": ["r²SCAN+rVV10 single point with band energies, 6 runs (28 atoms, 24 k-points): from 8 s (bands at 39 k-points) to 33 s (bands at 320 k-points) on 16 vCPUs (AMD EPYC), summing to 2.3 min.", "r²SCAN+rVV10 single point with band energies (28 atoms, 24 k-points, bands at 1 k-point): 11 s on 4 vCPUs (AMD EPYC).", "BoltzTraP2, band interpolation and Boltzmann transport (28 atoms, 7 bands, 663 irreducible k-points): 17 s on 4 vCPUs (Intel Xeon).", "Together these used 39 vCPU-minutes."]}}